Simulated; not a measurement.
{"formula": "UPtAl", "space_group": "P-62m", "property": "Bader charges", "method": {"name": "r²SCAN, with Bader's analysis of the density", "program": "our DFT code", "known_error": "In our tests on over 100 crystals, our DFT code's and VASP's mean charges of an element differed by 0.01 e in the median, and by about 0.3 e at most, in perchlorates, where our DFT code's match a calculation with all the electrons."}, "notes": ["Sites are numbered by element in the order of the structure's list, and are given only where an element's atoms differ by 0.05 e or more.", "A range is over the atoms of one site, which the magnetic order or its distortion makes unlike.", "A Bader charge is not an oxidation state: in a salt it's usually smaller, and in an alloy it also counts how the atoms share the space.", "Our own script averages the atoms' charges, and gives any maximum of the density on a bond between two like atoms of a non-metal or metalloid to those atoms.", "Electrons between the atoms, as in an electride, count as an atom's unless the density has a maximum there.", "The values leave out spin–orbit coupling.", "The remaining notes are on the crystal's structure and ground state.", "A partly filled 5f shell has several states in r²SCAN, and a calculation can end in one that is up to 0.1 eV per atom above the lowest, with another gap and another ranking of the magnetic orders. In our tests, r²SCAN's volumes for metals with moments on uranium ran from 4% too small to 7% too large.", "DFT can miss strong correlation in the 5f bands of uranium, so the real states at the Fermi level may be quite different.", "r²SCAN can give a metal moments that are too large, or that the real one lacks, and can choose the wrong order."], "caution": "The crystal's structure or ground state is in some doubt; see the notes after the results.", "structure": {"cell": {"a": 7.077, "c": 4.129}, "sites": [["U", "3f", 0.4297, 0, 0], ["Pt", "1a", 0, 0, 0], ["Pt", "2d", "1/3", "2/3", 0.5], ["Al", "3g", 0.7676, 0, 0.5]], "relaxed_in": "r²SCAN", "starting_structure": "a calculated one from the Materials Project"}, "values": {"mean_charges_e": {"U": 1.47, "Pt": -2.79, "Al": 1.32}, "charges_of_unlike_sites_e": {"Pt1": -3.6, "Pt2": -2.39, "Al": {"from": 1.3, "to": 1.36}}, "mean_basin_volumes_Å3": {"U": 20.5, "Pt": 29.2, "Al": 10.0}}, "ground_state": {"method": "r²SCAN", "program": "our DFT code", "energy_above_hull_meV_per_atom": 0, "magnetic_order": "antiferromagnetic"}, "notes_on_the_results": {"notes": ["The remaining notes are on the crystal's structure and ground state.", "The ground state's moments on uranium are the spins alone, without the orbital moments that spin–orbit coupling brings. The real moments on uranium, and their order, may be quite different, and in many such metals they vanish.", "In its magnetic order, a distortion strains the crystal by up to 0.4% and shifts atoms by up to 0.03 Å, which is averaged out in the structure that is given."]}, "run_times": {"this_property": ["Our DFT code, r²SCAN single point with Bader charges (18 atoms, 288 k-points, spin-polarised): 2.8 min on 16 vCPUs (AMD EPYC)."]}}